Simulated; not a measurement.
{"formula": "Ba5In2As6", "space_group": "Pbam", "property": "relaxed structure and formation energy", "method": {"name": "r²SCAN+rVV10", "program": "dft", "known_error": "On compounds with a large volume per atom in our tests, it missed measured formation enthalpies by 0.06 eV per atom and volumes by 1.7% on average."}, "notes": ["A learned potential took the relaxation's first steps, and DFT finished it. No distortion of lower symmetry was looked for, except any that an order of spins or orbitals brings, so the crystal may be unstable against one.", "The hull is built from a list of measured and predicted phases of these elements, in the same method. Most of those were relaxed by a learned potential and then loosely by DFT, which in a few left the potential's cell as it was.", "A label such as Ba1 counts that element's sites, in the structure's order.", "The formation energy is relative to bcc Ba, fcc In and grey As.", "Our list of phases has no other structure of this formula, so none was compared."], "caution": "Some of these results are doubtful; see the notes after them.", "structure": {"cell": {"a": 12.726, "b": 14.512, "c": 4.514}, "sites": [["Ba", "2a", 0, 0, 0], ["Ba", "4g", 0.084, 0.2558, 0], ["Ba", "4g", 0.1748, 0.5134, 0], ["In", "4h", 0.1755, 0.7123, 0.5], ["As", "4g", 0.1624, 0.8146, 0], ["As", "4h", 0.0107, 0.4143, 0.5], ["As", "4h", 0.1575, 0.1012, 0.5]], "relaxed_in": "r²SCAN+rVV10", "before_relaxation": {"source": "a calculated one from the Alexandria database", "space_group": "Pbam", "cell": {"a": 12.875, "b": 14.773, "c": 4.574}, "sites": [["Ba", "2a", 0, 0, 0], ["Ba", "4g", 0.0839, 0.2564, 0], ["Ba", "4g", 0.1743, 0.5163, 0], ["In", "4h", 0.1759, 0.714, 0.5], ["As", "4g", 0.1621, 0.8158, 0], ["As", "4h", 0.0115, 0.4148, 0.5], ["As", "4h", 0.1567, 0.1026, 0.5]]}}, "values": {"formation_energy_eV_per_atom": -1.156, "energy_above_hull_meV_per_atom": 4, "cohesive_energy_eV_per_atom": 3.83, "band_gap_eV": 0.25, "gap_is_direct": true, "least_direct_gap_eV": 0.25, "density_g_per_cm3": 5.44, "volume_Å3_per_atom": 32.06, "magnetic_order": "none", "dimensions_of_bonding": 3, "is_polar": false, "nearest_neighbours_Å": {"As–As": 2.5, "In–As": 2.67, "Ba–As": 3.3}, "neighbours": {"Ba1": "6 As (4 at 3.36 and 2 at 3.39 Å) [BaAs₆ octahedron, angles 84 to 96°]", "Ba2": "6 As at 3.30 to 3.36 Å [BaAs₆ octahedron, angles 84 to 95°]", "Ba3": "7 As at 3.36 to 3.55 Å", "In": "4 As (1 at 2.67, 2 at 2.71 and 1 at 3.00 Å) [InAs₄, with angles of 105, 107, 112 and 113°]", "As1": "2 In at 2.71 Å (113° apart) and 4 Ba at 3.30 to 3.55 Å", "As2": "1 As at 2.50 Å, 1 In at 3.00 Å and 6 Ba (2 at 3.36, 2 at 3.40 and 2 at 3.43 Å)", "As3": "1 In at 2.67 Å and 6 Ba (2 at 3.32 and 4 at 3.36 Å)"}, "shortest_distances_of_other_pairs_Å": {"Ba–In": 3.66, "Ba–Ba": 3.86}, "lowest_mixture_of_other_formulas": [{"formula": "Ba3In2As4", "space_group": "C2/c", "share_of_atoms": 0.462, "formation_energy_eV_per_atom": -1.081, "structure_is_by_analogy": true}, {"formula": "Ba3InAs3", "space_group": "Pnma", "share_of_atoms": 0.359, "formation_energy_eV_per_atom": -1.234, "structure_is_from": "the Materials Project"}, {"formula": "Ba3As4", "space_group": "Fdd2", "share_of_atoms": 0.179, "formation_energy_eV_per_atom": -1.213, "structure_is_by_analogy": true}], "energy_above_that_mixture_meV_per_atom": 4}, "notes_on_the_results": {"notes": ["With a gap as narrow as this crystal's, r²SCAN+rVV10 can put the wrong valley lowest, as it does in Ge.", "The relaxed crystal is itself among the listed phases, one built by analogy with a form of Ba₅In₂Sb₆.", "No moments survive from a start with parallel spins.", "The band gap is direct, at a point near k = (0, 0.4, 0). Here k is in the reciprocal axes of the conventional cell.", "In r²SCAN+rVV10, a gap as narrow as this crystal's is often half the real one, or less."]}, "run_times": {"relaxation_and_ground_state": ["The learned potential PET-MAD, first guess at the structure, which DFT may not use (26 atoms): 13 s on 4 vCPUs (AMD EPYC).", "r²SCAN+rVV10 single point, 2 runs (26 atoms): 31 s (60 k-points) and 85 s (12 k-points, spin-polarised) on 16 vCPUs.", "r²SCAN+rVV10 relaxation (26 atoms, 24 k-points, 5 steps): 3.6 min on 16 vCPUs (Intel Xeon).", "r²SCAN+rVV10 single point with band energies, 4 runs (26 atoms, 32 k-points): from 27 s (bands at 14 k-points) to 61 s (bands at 66 k-points) on 16 vCPUs (AMD EPYC), summing to 2.8 min.", "Together these used 2.2 vCPU-hours."]}}